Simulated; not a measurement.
{"material": "amorphous Si₇₆B₂₄ oxynitride with 12% N", "nominal_atomic_percent": {"B": 8.65, "N": 7.67, "O": 56.27, "Si": 27.4}, "how_its_cells_were_made": "The learned potential PET-MAD-S 1.6 cooled 6 melts of about 98 atoms (starting temperature 4400 to 4500 K) at 120 K/ps, with its pressure corrected to DFT's, to 45% of their starting temperature, and then to 300 K in a few ps. VASP, in r²SCAN+rVV10 without spin, then relaxed each glass's atoms and volume at 0 K. Springs kept the hot anions from pairing. So fast a quench leaves more disorder than a real glass has, and the composition may really crystallise or unmix.", "caution": "Some of these results are doubtful; see the notes after them.", "cell": "Number 1 of 6. One cell's values scatter about the glass's.", "atoms_in_the_cell": {"B": 8, "N": 8, "O": 56, "Si": 28}, "structure": {"method": "A learned potential's quench, last relaxed in r²SCAN+rVV10 by our DFT code.", "cubic_cell_side_angstrom": 11.491, "positions_angstrom": {"B": [[5.84, 0.83, 5.55], [6.96, 5.48, 6.22], [9.37, 4.0, 10.15], [2.09, 3.35, 11.14], [9.1, 6.15, 5.26], [8.68, 9.9, 9.01], [4.08, 8.24, 10.53], [11.26, 5.58, 3.78]], "N": [[9.67, 10.12, 8.25], [7.03, 1.62, 5.9], [2.81, 10.66, 4.39], [3.09, 8.93, 9.67], [2.72, 10.39, 7.25], [4.77, 0.42, 6.39], [11.28, 3.82, 1.54], [0.0, 6.34, 2.51]], "O": [[2.95, 2.43, 0.2], [5.04, 3.18, 1.59], [6.87, 3.04, 3.5], [6.91, 6.56, 11.31], [4.42, 6.91, 10.31], [4.07, 0.27, 9.09], [10.81, 11.21, 3.22], [7.56, 9.55, 9.58], [8.55, 0.95, 3.62], [1.59, 11.33, 2.03], [8.91, 7.48, 5.54], [6.49, 7.33, 8.84], [3.68, 1.22, 2.55], [10.21, 5.78, 4.59], [6.14, 4.56, 6.8], [9.53, 10.91, 5.57], [11.49, 5.81, 11.24], [6.84, 8.58, 4.36], [4.53, 9.17, 5.81], [5.19, 9.64, 8.4], [5.9, 0.62, 4.17], [2.66, 6.33, 3.02], [1.35, 8.68, 2.92], [0.86, 2.89, 10.72], [6.67, 0.63, 8.29], [6.45, 9.56, 1.92], [9.28, 5.7, 0.91], [0.57, 4.51, 4.05], [8.99, 4.98, 9.54], [2.28, 8.02, 5.17], [9.76, 2.97, 10.88], [4.37, 6.68, 5.0], [7.08, 4.86, 1.72], [7.56, 3.02, 8.29], [1.7, 6.65, 9.49], [1.93, 7.17, 0.68], [8.17, 5.18, 5.62], [3.89, 10.13, 2.02], [11.08, 1.2, 0.94], [6.53, 6.77, 6.24], [4.79, 7.62, 2.42], [0.93, 8.7, 7.96], [2.4, 4.69, 11.12], [0.14, 11.38, 7.26], [4.97, 2.63, 8.2], [5.89, 4.83, 9.46], [2.48, 3.56, 2.47], [8.75, 9.8, 3.2], [4.78, 8.9, 11.49], [5.06, 5.08, 3.29], [7.27, 9.09, 6.98], [3.26, 7.34, 7.44], [9.26, 1.2, 7.47], [0.61, 1.95, 3.27], [0.56, 9.72, 5.47], [7.88, 7.41, 2.2]], "Si": [[1.68, 9.29, 4.39], [7.77, 6.19, 1.14], [7.4, 8.04, 5.76], [6.13, 3.8, 8.22], [10.84, 5.46, 1.19], [0.9, 3.48, 2.85], [1.04, 10.05, 7.02], [3.67, 7.78, 5.93], [3.74, 10.63, 5.87], [7.5, 8.83, 2.9], [3.69, 10.21, 8.7], [4.22, 6.45, 3.41], [0.26, 0.67, 2.34], [3.55, 2.58, 1.71], [6.01, 4.03, 2.54], [11.12, 2.68, 0.27], [7.22, 1.64, 4.19], [2.2, 7.89, 8.59], [5.95, 6.36, 10.01], [7.71, 1.62, 7.47], [1.56, 6.09, 10.98], [3.04, 11.25, 2.78], [1.5, 7.17, 2.28], [6.57, 8.87, 8.42], [9.4, 11.07, 3.96], [4.96, 9.03, 1.6], [5.08, 1.01, 8.04], [10.01, 11.27, 7.11]]}}, "density": {"method": "The volume that VASP's r²SCAN+rVV10 gave after the learned potential's quench.", "known_error": "It was 4% from the measured density (root mean square) in 45 oxide glasses and dense films.", "caution": "Some of these results are doubtful; see the notes after them.", "g_per_cm3": 2.06, "notes_on_the_results": {"caution": ["In this cell, 11% of the volume lies over 2.2 Å from any atom, where silica's cells have under 10%. Such holes can put the density, the conductivity and the dielectric constants far under a dense film's."]}}, "thermal_conductivity": {"method": "Calculated by the harmonic theory of Allen and Feldman, in r²SCAN+rVV10 without spin, by our plane-wave PAW DFT code. That relaxed the cell's atoms again at its volume, to 0.003 eV/Å, and found its force constants by perturbation theory, at 500 eV and Γ. They were interpolated to 4×4×4 wavevectors, with the long-ranged forces of the Born charges. A mode's diffusivity sums its couplings to the others by the heat flux, and we gave that sum's delta function a Gaussian's standard deviation of 1.6 meV, which is four spacings of the lower half of the modes. The modes have Bose–Einstein statistics, and the structure is frozen at every temperature. Anharmonicity, the long free paths of sound waves, any electrons' heat and a film's interfaces are left out.", "known_error": "It usually reads low, and it failed its check on films. For about 55 bulk oxide glasses at room temperature, it gave a median 0.8 of the measured value, and 0.65 to 1.1 for eight in ten. About a quarter of those were measured as diffusivities, which we multiplied by our own heat capacities. For 19 oxide and nitride films the median was 0.8 too, but that range was 0.5 to 1.6, and it predicted the changes between one laboratory's films no better than assuming none. In–Zn and In–Ga–Zn oxides read 0.45 to 0.75, and no oxide of Hf or Zr could be checked. Other temperatures are nearly unchecked, and the cold values can be much lower still, as Si₃N₄'s was at 100 K.", "at_300_k_w_per_m_k": 0.734, "along_x_y_and_z_at_300_k_w_per_m_k": [0.726, 0.827, 0.649], "by_temperature_w_per_m_k": {"100 K": 0.354, "150 K": 0.498, "200 K": 0.6, "250 K": 0.676, "300 K": 0.734, "400 K": 0.816, "500 K": 0.867, "600 K": 0.901}}, "dielectric_response": {"method": "Perturbation theory in r²SCAN+rVV10 by our DFT code, on a shifted 2×2×2 mesh, with the ions' part from the harmonic modes at Γ. One soft mode can dominate that part in a cell.", "known_error": "These weren't themselves checked against measurements. In 356 oxide cells both constants were a median 2% above those of a method in VASP, whose static constant erred by about 25% against measured oxides. That one was 1.6 to 1.8 times too high for five of nine films with much La or Zr, and only 0.4 to 0.6 of the four highest measured constants, those of Nb₂O₅, SrTa₂O₆, LaLuO₃ and a bismuth borate.", "electronic_dielectric_constant": 2.17, "static_dielectric_constant": 3.72, "mean_born_charges_e": {"B": 1.92, "N": -1.83, "O": -1.58, "Si": 3.14}}, "notes_on_the_results": {"caution": ["In this cell, as last relaxed in r²SCAN+rVV10 by our DFT code, boron has only two neighbours within 2 Å at 2 of 8 sites. The learned potential's fast quench often leaves such atoms, which a real glass needn't have. In r²SCAN+rVV10, cells with them typically have a harmonic mode at 1,800 to 2,100 cm⁻¹, which cells without them lack."]}, "run_times": ["r²SCAN+rVV10 relaxation, perturbation theory with a field and Allen–Feldman sums in our DFT code (100 atoms): 685 s on 16 vCPUs (AMD EPYC)."]}